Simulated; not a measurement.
{"property": "adsorption energy", "adsorbate": "SiMe3(NMe2)", "adsorbate_name": "(dimethylamino)trimethylsilane", "adsorbate_formula": "C5H15NSi", "surface": "bare Ta(110)", "series": ["Adsorption of trimethylsilyl compounds, Me3SiX, on bare Ta(110), changing the group X", "Adsorption of SiMe3(NMe2) on the close-packed faces of bare metals, changing the metal"], "definition": "The energy of the slab with one adsorbate, less those of the relaxed clean slab and the free adsorbate, so that a negative one means binding. It has no zero-point, thermal or spin–orbit term.", "method": "Plane-wave PAW DFT, with a dipole correction and Gaussian smearing of 0.2 eV, extrapolated to none. r²SCAN+rVV10 relaxed the slabs at a cutoff of 570 eV with a shifted 3×3 mesh. rev-vdW-DF2 and vdW-DF2 each relaxed the lowest structure and its references again, with no search of its own (so a looser form may be lower in it) and with the slab scaled to its own lattice, at 510 eV (570 for vdW-DF2). The free adsorbate is in a box, at Γ with 0.01 eV of smearing, relaxed from a conformer that the learned potential OrbMol chose. The DFT code's cutoffs are the middle of a smooth edge, and its single points have its search for lower electronic states. The slab's runs have no spin.", "slab": "The slab was cut from the bulk crystal, with 4 atomic layers. The lowest 2 are held at the bulk's places. Its cell has 64 Ta, and one adsorbate on one side, which is 0.81 per nm².", "search": "The learned potential PET-MAD with D3 and another learned potential proposed poses from 240 starts and 48 further moves. DFT took a few steps in 10 trials, and went on to relax 5. The search was for the whole molecule, and didn't look for its reactions, whose products may lie much lower. Starts were put in contact, so a barrier may lie between the gas and a structure here.", "known_errors": "Against 16 measured energies of NH₃ and small organic molecules on Cu, Ag, Au and Pt, r²SCAN+rVV10 failed our check. It missed them by 0.22 eV on average (31% of their mean), always binding too strongly, and changes between like cases by 0.22 eV (42%). The other methods' errors in the energies were 11% in rev-vdW-DF2, 34% in vdW-DF2 and 55% in RPBE (4 cases). None of those adsorbates had Si. Against the RPA on its own structures, on Cu, Ru, Mo and TiN, r²SCAN+rVV10 bound molecules more strongly by 0.42 eV on average (44%, in 38 cases), and atoms and radicals by 0.45 eV (12%, in 17). rev-vdW-DF2 did so by 21% and 13%. In 70 random cases, two searches that were at least as thorough as this one differed by over 0.05 eV in five (by up to 1.2 eV, or about 50%), and in a sixth only one of them found a minimum with the molecule whole. So a lower structure is missed in a few per cent or more. In 25 cases, 1.3 to 2 times the area moved the energy by 0.02 eV on average (1%), and 0.19 at most. On ten metallic faces two more held layers moved CO's and O's energies by 0.06 eV on average (2%), and by 0.13 at most.", "adsorption_energy_eV": {"r²SCAN+rVV10": -1.22, "rev-vdW-DF2": -0.95, "vdW-DF2": -0.53}, "agreement": "The 3 functionals agree on the sign. They span 0.69 eV, or 57% of r²SCAN+rVV10's value.", "log10_of_the_desorption_rate_per_s": {"about": "Only an estimate, which takes the binding energy for the barrier. Its prefactor of 1e16 per second is assumed, and could be off by two or three powers of ten. Each 0.1 eV of error in the energy is about another, and r²SCAN+rVV10 mostly binds too strongly, so the true rate is probably higher, and may lie outside the range. A reaction may come first.", "150 °C": {"r²SCAN+rVV10": 1, "range_over_the_functionals": [1, 10]}, "300 °C": {"r²SCAN+rVV10": 5, "range_over_the_functionals": [5, 11]}}, "in_r²SCAN+rVV10": {"geometry": {"about": "A bond here is a distance within 0.4 Å of the sum of two covalent radii, or 0.3 Å with H.", "binding": "Its N is bonded to 1 Ta of the surface.", "bonds_to_the_surface": {"adsorbate N (which had bonds to 2 C and 1 Si) to surface Ta": {"ang": [2.4], "bond_index_ICOBI": [0.36]}}, "height_of_its_lowest_N_over_the_outermost_Ta_ang": 2.7, "its_most_changed_bonds_free_and_adsorbed_ang": {"Si–N": [[1.735, 1.829]], "C–N": [[1.449, 1.491], [1.449, 1.49]], "C–H": [[1.092, 1.108], [1.092, 1.106], [1.102, 1.096], [1.093, 1.097]]}, "angles_free_and_adsorbed_deg": {"at its bonded N": [[111.6, 120.0, 120.1], [106.2, 107.7, 108.1]]}, "largest_move_in_the_slab_but_for_H_ang": {"Ta": 0.34}, "shortest_distance_to_its_periodic_images_ang": 5.68}, "parts_of_the_energy_eV": {"straining_the_slab": 0.39, "straining_the_adsorbate": 0.36, "between_its_periodic_images_without_the_slab": 0.0, "joining_the_two_in_those_shapes": -1.97}, "rVV10's_term_within_the_whole_eV": -0.65, "bader_charges_e": {"net_on_the_adsorbate's_atoms": -0.16, "at_its_closest_bonds_before_and_after": {"adsorbate N (which had bonds to 2 C and 1 Si)": [-1.51, -1.47], "surface Ta": [-0.13, 0.21]}}, "dipole_of_the_free_adsorbate_debye": 0.21, "work_function_clean_and_covered_eV": [4.98, 3.49], "d_band_centre_of_the_clean_site_from_the_fermi_level_eV": {"Ta": 1.24}, "other_relaxed_structures": [{"binding": "Its N is bonded to 1 Ta of the surface.", "closest_bonds": ["adsorbate N (which had bonds to 2 C and 1 Si) to surface Ta, 2.40 Å"], "energy_from_the_same_zero_eV": -1.19}, {"binding": "1 of its H is bonded to 1 Ta of the surface.", "closest_bonds": ["adsorbate H (which had bonds to 1 C) to surface Ta, 2.21 Å"], "energy_from_the_same_zero_eV": -0.71}], "structure": {"about": "In Å, from the slab's nearest atom, with z along the outward normal.", "cell_ang": [[11.41, 0.0, 0.0], [-3.803, 10.757, 0.0], [0.0, 0.0, 28.0]], "adsorbate": ["Si -1.16 0.65 3.32", "C -0.91 2.49 3.29", "H -0.19 2.80 4.05", "H -0.55 2.89 2.33", "H -1.86 2.99 3.50", "C -2.80 0.08 2.64", "H -3.52 -0.16 3.42", "H -2.70 -0.85 2.05", "H -3.27 0.87 2.03", "C -1.07 0.09 5.11", "H -1.36 -0.96 5.24", "H -1.78 0.70 5.67", "H -0.09 0.24 5.57", "C 1.47 0.40 2.84", "N 0.18 -0.17 2.38", "C 0.20 -1.61 2.77", "H 1.55 1.45 2.57", "H 2.30 -0.14 2.37", "H 1.58 0.29 3.93", "H -0.76 -2.09 2.54", "H 0.42 -1.73 3.83", "H 0.99 -2.13 2.21"], "nearest_atoms_of_the_slab": ["Ta 0.00 0.00 0.00", "Ta -2.89 -0.01 -0.23", "Ta 0.95 -2.71 -0.35", "Ta -0.96 2.65 -0.36", "Ta 2.84 0.00 -0.36", "Ta -3.87 2.72 -0.35", "Ta -1.95 -2.68 -0.39", "Ta 1.88 2.69 -0.37", "Ta -5.75 -0.01 -0.34", "Ta -4.79 -2.69 -0.34", "Ta 3.80 -2.72 -0.33", "Ta -1.93 5.37 -0.34"]}}, "as_the_other_functionals_relaxed_it": {"rev-vdW-DF2": {"lattice_longer_by_percent": 0.2, "bond_from_its_N_to_Ta_ang": 2.44}, "vdW-DF2": {"lattice_longer_by_percent": 2.7, "bond_from_its_N_to_Ta_ang": 2.74}}, "orbital_levels_from_the_vacuum_eV": {"about": "An empty level within 1.2 eV of the vacuum is left out.", "r²SCAN+rVV10": {"free_adsorbate": {"highest_filled": -4.97}}}, "runs_below": "They are those on the slab with its adsorbate, and any that ran out of memory. The references' had like inputs, and are left out with their warnings. The first steps were stopped after six on purpose, which the DFT code can call a failure.", "run_times": ["relaxations with a learned potential, and not DFT (86 atoms): 43 s on one shared H100.", "search for poses with the learned potential PET-MAD-S 1.6.0 and D3 (86 atoms): 1,258 s on 16 vCPUs (AMD EPYC).", "run in the DFT code that needed more memory, 16 runs: 144 to 841 s each on 8 vCPUs (AMD EPYC).", "r²SCAN+rVV10 first steps from several poses in the DFT code, 3 runs (86 atoms): 1,254 to 2,281 s each on 16 vCPUs (AMD EPYC).", "r²SCAN+rVV10 relaxation, 5 runs (86 atoms): 184 to 1,639 s each on 16 vCPUs (AMD EPYC).", "r²SCAN+rVV10 single point, 6 runs (86 atoms): 572 to 1,128 s each on 16 vCPUs (AMD EPYC).", "rev-vdW-DF2 relaxation (86 atoms): 1,313 s on 16 vCPUs (AMD EPYC).", "rev-vdW-DF2 single point (86 atoms): 167 s on 16 vCPUs (AMD EPYC).", "vdW-DF2 relaxation (86 atoms): 1,802 s on 16 vCPUs (AMD EPYC).", "vdW-DF2 single point (86 atoms): 176 s on 16 vCPUs (AMD EPYC)."]}